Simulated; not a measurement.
{"material": "AlN with Zn on 6.25% of the cation sites and Mo on 2.08% of the cation sites, stress-free", "series": ["AlN with 3n Zn on cation sites and n Mo on cation sites, in a cell of 48 formula units, stress-free: the number n changes"], "method": "Plane-wave PAW DFT in our DFT code, with static nuclei, in a neutral periodic cell of 48 formula units, Al44Zn3MoN48. Structures were searched with the learned potential PET-MAD, which also proposed the steps, and relaxed on r²SCAN+rVV10's forces at the k-point (¼, ¼, ¼). Values in r²SCAN, PBEsol and LDA are each relaxed again in that functional, on its own lattice, and HSE06's are single points on the r²SCAN+rVV10 structures. Energies, gaps and charges are taken on four k-points that include Γ, after a search for lower electronic states, which also tries spin in the main method, and in the others if the gap is narrow. A gap is between the last filled and the first empty level there, a defect's included. The smooth cutoff is centred at 570 eV, or 510 eV in HSE06. The cell's size and c/a are free, and it keeps its hexagonal shape. The cations are in one fixed quasi-random arrangement. Coordinations are Hoppe's effective ones, with their weighted bond lengths. The dopants' and vacancies' sites aren't searched again in the reversed state, so it can differ in energy. Uniform reversal is a climbing elastic band on which the columns of atoms along c are held in step. The atoms are otherwise free. A barrier is its top over the starting state. That top wasn't tested for a second unstable direction, so a lower way may lie beside it. The polarisation is half the charge that a reversal moves along c, by Berry phases. Those phases, and the images' and the reversed state's energies, are at (¼, ¼, ¼). The steepest slope is the field along c at which the band's own path would run downhill throughout. Nothing is relaxed in a field, so it only estimates the intrinsic coercive field. Real films switch by nuclei and moving walls, at lower fields. The free path holds no atoms, and its barrier depends on the cell's size. It was searched with PET-MAD, on which its way between the saddles rests. The other methods have only the saddle that is highest in the main one.", "known_errors": ["The checks against measurements give mean differences, for r²SCAN+rVV10 unless another method is named. Our marks were set beforehand. A value's is in brackets, and changes between compositions or stresses have to be within 50% of their size, with 80% going the right way.", "The polarisation, against the remanent one of AlScN, AlBN, AlYN, AlGdN, GaScN and ZnMgO films: 7% off on 15 values (mark 10%); the changes are 37% off; 6 of 6 go the right way. This met our marks.", "The steepest slope of a uniform reversal's energy against its polarisation, in stress-free cells, against alloy films' coercive fields: 4.0 times as large on 9 values (mark 50%). This missed our marks. In clamped AlScN it's 6 times. Films switch by nuclei and moving walls.", "That slope's relative changes, against those of coercive fields: the changes are 39% off; 12 of 14 go the right way. This met our marks.", "Barriers have no measured values. Other dopants weren't checked, nor the effects of vacancies.", "VASP's r²SCAN+rVV10 differs by 1% on 6 barriers (of 228 meV per formula unit on average).", "In undoped crystals, on 24 barriers (of 409 meV per formula unit on average), the differences from the RPA are 3% for r²SCAN+rVV10, 4% for r²SCAN, 8% for PBEsol, 4% for LDA and 2% for HSE06.", "The free path is searched twice, the second time harder, and the lower sound one is kept. ", "Our DFT code warns that the Berry phases' mesh is coarse, but 2×2×4 k-points changed 7 polarisations by 0.2% at most.", "Another quasi-random arrangement of the dopants changed 12 uniform barriers by 4% on average, and 19 meV per formula unit at most."], "starting_state": {"r²SCAN+rVV10": {"a_A": 3.122, "c_A": 4.992, "c_over_a": 1.599, "mean_u": 0.3826, "least_and_most_buckling_of_a_column_A": [0.46, 0.62], "volume_per_cation_site_A3": 21.07, "by_element": {"Al": {"coordination": 4.0, "bond_A": 1.888, "bader_charge_e": 2.5}, "Zn": {"coordination": 3.9, "bond_A": 2.013, "bader_charge_e": 1.1}, "Mo": {"coordination": 4.0, "bond_A": 1.868, "bader_charge_e": 2.28}, "N": {"coordination": 3.9, "bond_A": 1.894, "bader_charge_e": -2.41}}}, "gap_eV": {"r²SCAN+rVV10": 1.28, "HSE06": 2.14}}, "uniform_reversal": {"by the layered hexagonal structure": {"motion": "Each buckled layer flattens, and buckles the other way.", "barrier_meV_per_formula_unit": {"r²SCAN+rVV10": 207.7, "r²SCAN": 217.2, "PBEsol": 176.4, "LDA": 174.9, "HSE06": 206.4}, "polarisation_uC_per_cm2": {"r²SCAN+rVV10": 133.3, "r²SCAN": 133.1, "PBEsol": 132.2, "LDA": 134.3}, "steepest_slope_as_a_field_there_and_back_MV_per_cm": {"r²SCAN+rVV10": [27.9, 28.7], "r²SCAN": [28.6, 29.4], "PBEsol": [24.0, 24.9], "LDA": [24.4, 25.2]}, "reversed_state's_energy_meV_per_formula_unit": {"r²SCAN+rVV10": -5.6, "r²SCAN": -5.6, "PBEsol": -5.1, "LDA": -5.1}, "r²SCAN+rVV10": {"anions'_mean_travel_against_the_cations_A": 1.176, "effective_charge_of_an_anion_over_that_travel_e": -2.98, "images": {"charge_switched_uC_per_cm2": [0.0, 8.6, 21.9, 41.8, 69.9, 106.3, 131.8, 161.1, 197.3, 225.1, 244.8, 258.1, 266.6], "energy_meV_per_formula_unit": [0.0, 16.8, 64.5, 130.4, 187.9, 207.9, 205.8, 208.0, 187.1, 128.1, 60.7, 11.7, -5.6], "largest_force_left_eV_per_A": 0.07}}, "top": {"r²SCAN+rVV10": {"a_A": 3.282, "c_A": 4.258, "c_over_a": 1.297, "mean_u": 0.5234, "least_and_most_buckling_of_a_column_A": [-0.11, -0.09], "volume_per_cation_site_A3": 19.86, "by_element": {"Al": {"coordination": 4.4, "bond_A": 1.932, "bader_charge_e": 2.52}, "Zn": {"coordination": 4.3, "bond_A": 2.033, "bader_charge_e": 1.15}, "Mo": {"coordination": 4.3, "bond_A": 1.916, "bader_charge_e": 2.31}, "N": {"coordination": 4.4, "bond_A": 1.936, "bader_charge_e": -2.43}}}, "gap_eV": {"r²SCAN+rVV10": 0.75, "HSE06": 1.46}}}}, "lowest_free_path_found": {"search": "PET-MAD relaxed 10 paths, towards 1 reversed state. The one that was kept, by its r²SCAN+rVV10 top, began as the route by the layered hexagonal structure, taken by single columns. It has 18 high summits in PET-MAD, of which r²SCAN+rVV10 refined 1.", "barrier_meV_per_formula_unit": {"r²SCAN+rVV10": 81.7, "r²SCAN": 78.1, "PBEsol": 79.8, "LDA": 83.4, "HSE06": 77.9}, "r²SCAN+rVV10": {"barrier_eV_per_cell": 3.92, "barrier_over_the_lowest_uniform_one": 0.39, "columns_at_the_top": {"under a fifth of the way": 7, "on their way": 1, "over four fifths of the way": 16}}, "top": {"r²SCAN+rVV10": {"a_A": 3.131, "c_A": 5.054, "c_over_a": 1.614, "mean_u": 0.5423, "least_and_most_buckling_of_a_column_A": [-0.64, 0.65], "volume_per_cation_site_A3": 21.46, "by_element": {"Al": {"coordination": 3.9, "bond_A": 1.883, "bader_charge_e": 2.5}, "Zn": {"coordination": 3.8, "bond_A": 2.018, "bader_charge_e": 1.09}, "Mo": {"coordination": 4.0, "bond_A": 1.866, "bader_charge_e": 2.29}, "N": {"coordination": 3.9, "bond_A": 1.889, "bader_charge_e": -2.41}}}, "gap_eV": {"r²SCAN+rVV10": 1.37, "HSE06": 2.19}}}, "changes": {"from": "AlN, stress-free", "the barrier to uniform reversal by the layered hexagonal structure, in meV per formula unit": {"r²SCAN+rVV10": -18.5, "r²SCAN": -17.6, "PBEsol": -18.1, "LDA": -19.2, "HSE06": -17.2, "methods_agree_on_the_sign": "yes"}, "the barrier on the lowest free path found, in meV per formula unit": {"r²SCAN+rVV10": -13.3, "r²SCAN": -13.3, "PBEsol": -12.7, "LDA": -12.6, "HSE06": -14.1, "methods_agree_on_the_sign": "yes"}, "the polarisation that reverses by the layered hexagonal structure, in μC/cm²": {"r²SCAN+rVV10": -1.7, "r²SCAN": -1.6, "PBEsol": -1.6, "LDA": -1.7, "methods_agree_on_the_sign": "yes"}}, "r²SCAN+rVV10_structure_at_the_top_by_the_layered_hexagonal_structure": {"cell_A": [[9.847, 0.0, 0.0], [0.0, 11.37, 0.0], [0.0, 0.0, 8.515]], "fractional_positions": {"Al": "0.0009 0.9992 0.9659; 0.1663 0.2500 0.9643; 0.0005 0.1659 0.2148; 0.1646 0.4154 0.2162; 0.9984 0.9996 0.4639; 0.1654 0.2499 0.4655; 0.0005 0.1650 0.7149; 0.1617 0.4144 0.7128; 0.0003 0.5015 0.9642; 0.1656 0.7508 0.9651; 0.0010 0.6670 0.2150; 0.1662 0.9161 0.2187; 0.9977 0.5009 0.4657; 0.1652 0.7498 0.4649; 0.9998 0.6683 0.7150; 0.1668 0.9171 0.7108; 0.3332 0.9980 0.9691; 0.4993 0.2475 0.9795; 0.3295 0.1643 0.2155; 0.4980 0.4156 0.2141; 0.5012 0.2456 0.4504; 0.3283 0.1620 0.7139; 0.3307 0.5013 0.9763; 0.5000 0.7513 0.9685; 0.3322 0.6685 0.2152; 0.4991 0.9181 0.2186; 0.5025 0.7492 0.4610; 0.3337 0.6736 0.7145; 0.4988 0.9173 0.7110; 0.6662 0.9979 0.9651; 0.8345 0.2491 0.9634; 0.6703 0.1649 0.2125; 0.8364 0.4136 0.2115; 0.6684 0.9988 0.4648; 0.8334 0.2503 0.4665; 0.6709 0.1633 0.7171; 0.8371 0.4150 0.7179; 0.6682 0.5016 0.9845; 0.8349 0.7507 0.9675; 0.8348 0.9182 0.2142; 0.6719 0.5038 0.4450; 0.8334 0.7503 0.4627; 0.6672 0.6736 0.7208; 0.8346 0.9172 0.7158", "Zn": "0.3335 0.9982 0.4608; 0.3260 0.5038 0.4516; 0.6676 0.6727 0.2094", "Mo": "0.5012 0.4162 0.7141", "N": "0.9998 0.0019 0.2253; 0.1660 0.2501 0.2254; 0.9990 0.1667 0.4766; 0.1572 0.4133 0.4797; 0.0002 0.0009 0.7279; 0.1655 0.2491 0.7278; 0.9997 0.1672 0.9765; 0.1653 0.4166 0.9732; 0.9988 0.4988 0.2252; 0.1667 0.7481 0.2256; 0.9994 0.6650 0.4768; 0.1570 0.9128 0.4749; 0.9989 0.5010 0.7281; 0.1652 0.7502 0.7279; 0.0001 0.6658 0.9765; 0.1642 0.9153 0.9785; 0.3322 0.0012 0.2115; 0.5004 0.2489 0.2226; 0.3350 0.1765 0.4794; 0.5103 0.4123 0.4785; 0.3329 0.9992 0.7389; 0.5009 0.2507 0.7309; 0.3338 0.1695 0.9742; 0.5010 0.4150 0.9749; 0.3335 0.4985 0.2121; 0.4918 0.7531 0.2239; 0.3339 0.6738 0.4812; 0.5101 0.9128 0.4751; 0.3362 0.4985 0.7377; 0.4992 0.7522 0.7300; 0.3323 0.6663 0.9722; 0.5026 0.9167 0.9783; 0.6683 0.0018 0.2256; 0.8339 0.2495 0.2270; 0.6659 0.1673 0.4791; 0.8310 0.4176 0.4806; 0.6672 0.0004 0.7278; 0.8339 0.2496 0.7262; 0.6666 0.1674 0.9740; 0.8330 0.4163 0.9724; 0.6668 0.4906 0.2212; 0.8423 0.7549 0.2267; 0.6681 0.6630 0.4917; 0.8332 0.9174 0.4775; 0.6641 0.4966 0.7324; 0.8363 0.7522 0.7274; 0.6680 0.6647 0.9597; 0.8334 0.9175 0.9759"}}, "run_times": ["one route's r²SCAN+rVV10 relaxations and elastic bands in our DFT code, with starts and steps from PET-MAD (96 atoms): 656 s on 8 vCPUs (Intel Xeon).", "a search for paths with PET-MAD, and its r²SCAN+rVV10 saddles in our DFT code, 2 runs (96 atoms): 4,270 to 9,619 s each on 16 vCPUs (Intel Xeon).", "r²SCAN+rVV10 single points in our DFT code, with a search for lower electronic states and Bader charges (96 atoms): 2,154 s on 8 vCPUs (Intel Xeon).", "the phases, bands and saddle relaxed again in r²SCAN, in our DFT code, with steps from PET-MAD (96 atoms): 468 s on 8 vCPUs (Intel Xeon).", "r²SCAN single points in our DFT code, with a search for lower electronic states (96 atoms): 335 s on 8 vCPUs (Intel Xeon).", "the phases, bands and saddle relaxed again in PBEsol, in our DFT code, with steps from PET-MAD (96 atoms): 454 s on 8 vCPUs (Intel Xeon).", "PBEsol single points in our DFT code, with a search for lower electronic states (96 atoms): 155 s on 8 vCPUs (AMD EPYC).", "the phases, bands and saddle relaxed again in LDA, in our DFT code, with steps from PET-MAD (96 atoms): 256 s on 8 vCPUs (AMD EPYC).", "LDA single points in our DFT code, with a search for lower electronic states (96 atoms): 190 s on 8 vCPUs (Intel Xeon).", "HSE06 single points in our DFT code, with a search for lower electronic states (96 atoms): 97 s on one H100.", "r²SCAN+rVV10 single points in our DFT code, with a search for lower electronic states and Berry phases (96 atoms): 405 s on 8 vCPUs (Intel Xeon).", "r²SCAN single points in our DFT code, with a search for lower electronic states and Berry phases (96 atoms): 311 s on 8 vCPUs (Intel Xeon).", "PBEsol single points in our DFT code, with a search for lower electronic states and Berry phases (96 atoms): 133 s on 8 vCPUs (Intel Xeon).", "LDA single points in our DFT code, with a search for lower electronic states and Berry phases (96 atoms): 72 s on 8 vCPUs (AMD EPYC)."]}